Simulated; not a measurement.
{"what": "Modifying a surface, as before an etch: O replaced by S, on bare monoclinic WO₃(001)", "coverage": "6 exchanges in the cell, which is 5.5 per nm², or 3 for each (1×1) cell of the unreconstructed face", "series": "The coverage changes, through 1, 2, 3, 4 and 6 in the cell.", "method": "Plane-wave PAW DFT in our DFT code, with a smooth cutoff centred on 570 eV, a Γ-centred 2×2 mesh, a dipole correction, and Gaussian smearing of 0.02 eV, extrapolated to zero. Slabs and gases were relaxed in r²SCAN+rVV10. RPBE, rev-vdW-DF2 and HSE06 are single points on the r²SCAN+rVV10 structures and lattice, and of those only rev-vdW-DF2 has dispersion. The cell keeps the untreated lattice, so a modified layer can be strained. Energies have no zero-point, thermal or spin–orbit terms, and none is a barrier. Each slab's energy had a search for lower electronic states, spin-polarised ones included (a lighter one in HSE06). Each gas is the lowest of a few shapes, in each functional's own lowest spin, which needn't be the measured ground state.", "starting_surface": "W₃₂O₉₆, over 108.5 Å². The slab was cut from the bulk crystal, with 4 layers of octahedra, of which the lowest 2 are held. Half of the outer W keep their upright O. Its back is bare and relaxed. The crystal's relaxed lattice is up to 2.5% from the measured one (Acta Cryst. B 25, 1420), and the slab's W planes lie 3 to 4% further apart than in that relaxed crystal.", "search": "Basin hopping with short anneals, on the learned potentials PET-MAD-XS and PET-MAD-S (1.6), which have no spin, tried 6,473 structures, with the added atoms on the surface, in its bonds and beneath it. The surface's own atoms could move, but none was added or lost beyond the exchange, which fixes only the net composition. A structure didn't count if a molecule had come off, if two like added atoms had bonded, if one lay among the held atoms, or if it stood over 6 Å above the starting top. DFT calculated 16 of them and relaxed 13, with PET-MAD-S choosing the optimiser's steps. The lowest in this cell needn't be the real surface's form, nor one that it can reach.", "known_errors": "This surface's values haven't been checked against measurements. On elemental metals, r²SCAN+rVV10 overbound 14 measured adatoms by a mean 12% of their bonds (0.41 eV), and RPBE erred by 5%. Against nine measured enthalpies of reactions among main-group gases, the bare electronic energies were off by a mean 2% (0.16 eV) in r²SCAN+rVV10, 8% in RPBE, 5% in rev-vdW-DF2 and 2% in HSE06. Against four of tungsten's fluorides, which also lack spin–orbit coupling, r²SCAN+rVV10 overbound by a mean 7% (0.9 eV). Removal energies haven't been checked against measurements, and aren't etch rates. They can jump by several eV between coverages, with how well the hole heals. Of about 1,600 whose remaining atoms another calculation also reached, a fifth were over 10% lower with the rest in its lowest known form. RPBE's removal energies can be far below the others'. In one test each on Si, TiN and HfO₂, relaxing the slabs in RPBE at its own volume raised them by 1, 5 and 19% (up to 0.65 eV), which closed under a fifth of that difference. A second search, twice as hard and from another seed, ended over 0.05 eV a cell above or below the first in 3 of 78 plain overlayers, and in 33 of 76 rebuilt layers. Those 33 differed by a median 3% of the mean reaction energy (0.04 eV), and four by over 10%. On the same structures and one k-point, VASP differed from our DFT code by a mean 0.7% in both 173 reaction energies (0.01 eV) and 100 removal energies (0.03 eV).", "lowest_structure_in_r²SCAN+rVV10": "The added atoms lie on the surface, and break none of its back bonds.", "reaction_energies_eV (negative is downhill)": [{"reaction": "O(surface) + H₂S(g) → S(surface) + H₂O(g)", "mean_from_the_starting_surface": {"r²SCAN+rVV10": 0.28, "RPBE": 0.42, "rev-vdW-DF2": 0.24, "HSE06": 0.36}, "methods_on_its_sign": "they agree", "mean_from_4_to_6_in_the_cell": {"r²SCAN+rVV10": 0.61, "RPBE": 0.85, "rev-vdW-DF2": 0.53, "HSE06": 0.81}}, {"reaction": "O(surface) + 1/2 S₂(g) → S(surface) + 1/2 O₂(g)", "mean_from_the_starting_surface": {"r²SCAN+rVV10": 1.95, "RPBE": 2.02, "rev-vdW-DF2": 1.89, "HSE06": 2.03}, "methods_on_its_sign": "they agree"}], "the_modified_layer": {"about": "All in r²SCAN+rVV10, as means over each group. For the surface's own atoms, two numbers are the values before and after the modification. Bonds are judged by distance. A back bond joins two of the starting surface's atoms, other than H and terminal groups, and counts as broken once it's 25% longer or another atom has gone into it. ICOHP (more negative for a stronger covalent bond, and not a bond energy) and the bond order ICOBI come from our DFT code's own, still provisional projection, and compare only between bonds of the same elements. Bader's charges are left out where their basins are in doubt. Löwdin's depend on the projection, and show only trends.", "added_atoms": [{"atoms": "4 S, bonded to 1 W", "height_over_those_Å": 2.02, "Bader_charge_e": -0.52, "Löwdin_charge_e": -0.17, "S–W": {"length_Å": 2.122, "ICOHP_eV": -8.46, "ICOBI": 2.0}}, {"atoms": "2 S, bonded to 2 W", "height_over_those_Å": 1.1, "Bader_charge_e": -0.64, "Löwdin_charge_e": -0.27, "S–W": {"length_Å": 2.41, "range_Å": [2.29, 2.52], "ICOHP_eV": -4.35, "ICOBI": 0.76}}], "lowest_and_highest_added_atom_over_the_starting_top_Å": [-1.0, 0.42], "mean_distance_to_the_nearest_like_added_atom_Å": {"S": 3.44}, "the_surface's_atoms": [{"atoms": "4 W, bonded to 1 S of the added atoms", "rise_Å": -0.02, "Bader_charge_e": [3.12, 2.82], "change_of_Löwdin_charge_e": -0.26, "back_bonds_an_atom": {"before": 5.0, "kept": 4.5, "lost_in_the_exchange": 0.5}, "kept_back_bonds": {"to": "O", "length_Å": [1.936, 1.936], "ICOHP_eV": [-6.54, -6.55], "ICOBI": [0.827, 0.838]}}, {"atoms": "2 W, bonded to 2 S of the added atoms", "rise_Å": -0.03, "Bader_charge_e": [3.12, 2.6], "change_of_Löwdin_charge_e": -0.47, "back_bonds_an_atom": {"before": 5.0, "kept": 4.0, "lost_in_the_exchange": 1.0}, "kept_back_bonds": {"to": "O", "length_Å": [2.025, 2.023], "ICOHP_eV": [-5.3, -5.37], "ICOBI": [0.633, 0.664]}}], "broken_back_bonds_in_the_cell": 0}, "levels_eV": {"about": "The edges are the highest filled and lowest empty levels on the mesh, from the vacuum over the top face. The whole slab's are often states of its untreated back, so the upper half's take only levels with a third or more of their weight above about the starting slab's middle, and can jump by 1 eV or more as a level crosses that share. They are a thin slab's, which may be surface states, and aren't the bulk's ionisation energy or electron affinity.", "edges": {"r²SCAN+rVV10": {"before": {"whole_slab": [-8.25, -6.91], "upper_half": [-8.25, -6.83]}, "after": {"whole_slab": [-6.32, -6.17], "upper_half": [-6.32, -5.76]}}, "HSE06": {"before": {"whole_slab": [-9.0, -6.79], "upper_half": [-9.0, -6.71]}, "after": {"whole_slab": [-6.43, -5.94], "upper_half": [-6.43, -5.6]}}}, "rise_of_the_vacuum_level_over_the_held_atoms'_potential": {"r²SCAN+rVV10": -0.74, "RPBE": -0.67, "rev-vdW-DF2": -0.82, "HSE06": -0.85}}, "other_structures": {"others_that_r²SCAN+rVV10_relaxed_to_within_0.01_to_0.2_eV_a_cell": 4, "some_with_other_sites_or_bonds (which needn't be the next lowest)": [{"r²SCAN+rVV10_energy_above_this_one_eV_a_cell": 0.23, "added_atoms": "4 S bonded to 1 W; 1 S bonded to 2 W; 1 S bonded to 2 W, with at least one of those over 0.6 Å above it. Broken bonds of the surface's own: 0."}]}, "structure": {"about": "Relaxed in r²SCAN+rVV10, in Cartesian Å, and without its 96 deepest atoms.", "cell": [[10.416, 0.0, 0.0], [-0.042, 10.416, 0.0], [0.0, 0.0, 35.0]], "added": ["S 6.98 3.11 18.27", "S 1.16 3.65 18.21", "S 2.19 7.91 18.13", "S 5.86 9.41 18.12", "S 8.50 7.79 16.90", "S 10.23 9.82 16.84"], "others": ["W 6.88 3.52 16.19", "W 6.55 8.94 16.17", "O 3.10 2.36 16.15", "W 1.60 3.49 16.14", "W 1.87 8.55 16.13", "O 5.39 4.69 16.11", "O 2.79 10.19 16.08", "O 8.04 5.06 16.05", "O 2.81 5.06 15.97", "O 7.71 10.39 15.81", "O 5.63 7.28 15.77", "O 5.65 2.07 15.65", "O 0.47 2.07 15.65", "O 8.32 2.47 15.56", "O 0.51 7.29 15.56", "O 0.17 4.70 15.47", "W 9.47 6.11 15.41", "W 9.34 0.92 15.39", "W 4.29 6.01 15.37", "W 4.16 0.99 15.35", "O 3.16 7.56 15.26", "O 5.17 9.90 15.19", "O 1.57 9.15 13.88", "O 7.14 8.70 13.87", "O 6.81 3.91 13.87", "O 1.99 3.55 13.84"]}, "run_times": ["r²SCAN+rVV10 relaxation of the starting surface in our DFT code, with other functionals' single points (128 atoms): 674 s on 16 vCPUs (AMD EPYC).", "r²SCAN+rVV10 relaxations of a gas in our DFT code, with other functionals' single points, 4 runs (2 to 3 atoms): 143 to 800 s each on 8 vCPUs (AMD EPYC).", "relaxations with the treatment undone, on the learned potential PET-MAD-S (1.6): 202 s on 16 vCPUs (Intel Xeon 6975P-C).", "HSE06 single points in our DFT code, from r²SCAN+rVV10's states, 2 runs (128 atoms): 51 to 67 s each on one H100.", "basin hopping on the learned potentials PET-MAD-XS and PET-MAD-S (1.6), 2 runs (128 atoms): 1,695 to 1,746 s each on 16 vCPUs (Intel Xeon).", "r²SCAN+rVV10 relaxations of a coverage's candidates in our DFT code, with other functionals' single points (128 atoms): 6,428 s on 16 vCPUs (AMD EPYC)."]}